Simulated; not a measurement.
{"formula": "GdCd4O(BO3)3", "space_group": "Cm", "property": "relaxed structure and ground state", "method": {"name": "revPBE+D3", "program": "dft", "in_general": "The crystal is relaxed with density functional theory in a plane-wave PAW code, using revPBE+D3, with spin. That is revPBE, a GGA functional, with the D3(BJ) correction for dispersion forces. DFT starts from a learned potential's guess (PET-MAD or PET-OMat) where that lies near the starting structure, and from the starting structure too where the guess goes far. A few collinear magnetic orders are tried wherever a moment survives, and the relaxation keeps the starting symmetry unless such an order lowers it. All this is at 0 K, for perfectly ordered crystals, without zero-point energy, spin–orbit coupling or a Hubbard U."}, "structure": {"cell": {"a": 7.977, "b": 15.812, "c": 3.541, "beta": 100.03}, "sites": [["Gd", "2a", 0.0025, 0, -0.0071], ["Cd", "4b", 0.1443, 0.3876, 0.3358], ["Cd", "4b", 0.2673, 0.1854, 0.6353], ["B", "2a", 0.3752, 0, 0.7075], ["B", "4b", 0.4591, 0.304, 0.0918], ["O", "2a", 0.2011, 0, 0.5827], ["O", "2a", 0.8239, 0, 0.421], ["O", "4b", 0.0969, 0.1426, 0.0699], ["O", "4b", 0.2981, 0.325, 0.8992], ["O", "4b", 0.4612, 0.0766, 0.7695], ["O", "4b", 0.4832, 0.2333, 0.323]], "relaxed_in": "revPBE+D3", "starting_structure": "a measured one from the Crystallography Open Database", "before_relaxation": {"space_group": "Cm", "cell": {"a": 7.992, "b": 15.777, "c": 3.494, "beta": 100.22}, "sites": [["Gd", "2a", 0, 0, 0], ["Cd", "4b", 0.1487, 0.3878, 0.3389], ["Cd", "4b", 0.2664, 0.1782, 0.6449], ["B", "2a", 0.3818, 0, 0.7086], ["B", "4b", 0.4558, 0.3014, 0.0906], ["O", "2a", 0.2108, 0, 0.5966], ["O", "2a", 0.8248, 0, 0.4146], ["O", "4b", 0.094, 0.1472, 0.0786], ["O", "4b", 0.2939, 0.3209, 0.8846], ["O", "4b", 0.4627, 0.0771, 0.7616], ["O", "4b", 0.4752, 0.2303, 0.2996]]}}, "values": {"volume_Å3_per_atom": 12.22, "density_g_per_cm3": 6.04, "formation_energy_eV_per_atom": -1.96, "band_gap_eV": 2.12, "least_direct_gap_eV": 2.26, "magnetic_order": "antiferromagnetic", "net_spin_moment_μB_per_formula_unit": 0.0, "largest_atomic_spin_moment_μB": 6.78}, "measured": ["Measured at an unlisted temperature: a = 7.992 Å, b = 15.777 Å, c = 3.494 Å and β = 100.22° (Zou et al., Journal of Materials Chemistry, 2012; COD 7208618). The relaxed volume is 1.4% larger. In the measured cell, the relaxed fractional coordinates put every atom within 0.13 Å of its measured place."], "notes_on_the_results": {"notes": ["Relaxed GdCd₄O(BO₃)₃: space group Cm, 18 atoms in the primitive cell, 12.22 Å³ per atom, 6.04 g/cm³", "Neighbours: Gd has 6 O at 2.25 to 2.39 Å [GdO₆ octahedron, angles 76 to 104°; 2 more O at 3.20 Å]. Cd1 has 6 O at 2.27 to 2.37 Å [CdO₆ octahedron, angles 79 to 102°]. Cd2 has 7 O at 2.31 to 2.83 Å [1 more O at 2.98 Å]. B1 and B2 have 3 O at 1.38 to 1.40 Å. O1 has 1 B at 1.38 Å and 2 Gd at 2.33 and 2.39 Å. O2 has 2 Gd at 2.25 and 2.26 Å and 2 Cd at 2.27 Å. O3 has 1 B at 1.40 Å, 2 Cd at 2.32 Å and 1 Gd at 2.38 Å. O4 and O5 have 1 B at 1.39 Å and 3 Cd at 2.31 to 2.39 Å. O6 has 1 B at 1.38 Å and 4 Cd (2 at 2.30 to 2.33 and 2 at 2.67 to 2.83 Å). The shortest Cd–B distance is 2.76 Å, Cd–Cd 3.46 Å, Gd–Gd 3.54 Å and Gd–Cd 3.74 Å.", "Formation energy: −1.960 eV per atom, from hcp Gd (space group P6_3/mmc, antiferromagnetic in revPBE+D3, unlike the real metal), hcp Cd (space group P6_3/mmc), α-rhombohedral B (space group R-3m) and O₂ molecules.", "Magnetism: antiferromagnetic, with no net moment. Spins are opposed in all of the Gd–Gd pairs at 3.54 Å. The spins form alternating (1 1 −1) layers, 3.3 Å apart. The moments within atomic spheres, whose radii are about 0.4 of each atom's shortest bond and so grow with it, are Gd ±6.78 μB.", "This is the lowest state found from seven collinear starts. On the structure relaxed from parallel spins, rougher runs with fewer k-points give the states these energies in meV per Gd, by the share of Gd–Gd pairs that are opposed: this order (all at 3.54 Å, all at 7.98 Å and half at 8.86 Å), −3.7; all at 3.54 Å, none at 7.98 Å and all at 8.86 Å, −3.7; all at 3.54 Å, none at 7.98 Å and none at 8.86 Å, −3.7; half at 3.54 Å, all at 7.98 Å and half at 8.86 Å, −1.8; parallel, 0. With the full k-points, and relaxed only where that promised a gain, this state lies 3.7 meV per Gd below parallel spins. This order promised next to none, so its structure is the one to which the parallel start relaxed. The list leaves out further states, from 0.0 up.", "Band gap (revPBE+D3): 2.12 eV, indirect. The least direct gap is 2.26 eV. That is in the zone of the magnetic cell, which is twice as large as the crystal's primitive cell and folds its bands."]}, "run_times": {"this_calculation": ["revPBE+D3 single point, 7 runs (spin-polarised): from 12 s (18 atoms, 32 k-points, light settings) to 31 s (18 atoms, 48 k-points, light settings) on 4 vCPUs (AMD EPYC), summing to 2.3 min.", "revPBE+D3 single point, 5 runs (spin-polarised): from 17 s (36 atoms, 24 k-points, light settings) to 57 s (36 atoms, 96 k-points) on 16 vCPUs, summing to 2.4 min.", "revPBE+D3 relaxation (18 atoms, 48 k-points, spin-polarised, 6 steps): 14 s on 16 vCPUs (AMD EPYC).", "revPBE+D3 single point with band energies, 2 runs (36 atoms, 96 k-points, spin-polarised): 45 s (bands at 14 k-points) and 2.4 min (bands at 116 k-points) on 16 vCPUs (AMD EPYC).", "s-dftd3, D3 dispersion energies at several volumes (18 atoms): 1 s on 4 vCPUs (AMD EPYC).", "Together these used 1.7 vCPU-hours."]}}